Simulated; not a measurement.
{"formula": "C7H9CuMo3N5O10", "space_group": "P2_1/m", "property": "refractive index and optical absorption", "method": {"name": "r²SCAN+rVV10 by independent particles, moved to HSE06's gap, without excitons, local fields, phonons or spin–orbit coupling", "program": "dft", "known_error": "We have no test on magnets, and in our tests on 54 other crystals with direct gaps over 1.2 eV, it missed the refractive index measured below the gap by 3% on average."}, "notes": ["In a magnet one shift for all transitions is crude, and those within an ion's own shell, which colour many such crystals, are missing. Local fields would lower the index and the absorption most for light polarised perpendicular to its layers. In our tests on four layered semiconductors, that index less the one within the layers was 0.2 to 0.6 too high, so a large birefringence may be half the real one, and a small one many times too small or of the wrong sign.", "The onsets share the error of HSE06's gap. In our tests on nine magnetic oxides of copper, HSE06's gap was always wider than the measured one, by 1.4 eV on average.", "Coordinates of k are in the reciprocal axes of the conventional cell.", "The remaining notes are on the crystal's structure and ground state.", "r²SCAN binds monovalent Cu in oxides too weakly against divalent Cu and the metal, by about 0.1 eV for each Cu atom in our test against measurement. So it makes Cu₂O unstable against CuO and Cu, though the real one is stable.", "Without a U, the gap in r²SCAN+rVV10 of a compound with moments on an open d shell can be several times too narrow.", "r²SCAN+rVV10 can choose the wrong magnetic order, or give one to a crystal that really has none."], "values": {"refractive_index_at_long_wavelengths": 1.96, "electronic_permittivity": 3.84, "refractive_index_at_589_nm": 2.02, "refractive_index_at_589_nm_by_polarisation": {"along b": 1.95, "at 41° from a": 2.04, "at 42° from c": 2.07}, "birefringence_at_long_wavelengths": 0.115, "birefringence_at_589_nm": 0.123, "abbe_number": 20, "onset_of_direct_absorption_at_1_per_μm_eV": 3.03, "onset_above_band_gap_eV": 0.31, "onset_of_direct_absorption_at_10_per_μm_eV": 4.36, "direct_absorption_at_589_nm_per_μm": 0, "efficiency_of_an_ideal_solar_cell_0.5_μm_thick_by_direct_absorption_percent": 3.4}, "structure": {"cell": {"a": 8.745, "b": 7.525, "c": 11.353, "beta": 90.74}, "sites": [["Cu", "2a", 0, 0, 0], ["Mo", "2e", 0.3284, 0.25, 0.8787], ["Mo", "4f", 0.3758, 0.0021, 0.1239], ["C", "2e", 0.0234, 0.25, 0.5038], ["C", "2e", 0.1846, 0.25, 0.4652], ["C", "2e", 0.5986, 0.25, 0.481], ["C", "2e", 0.7653, 0.25, 0.505], ["C", "2e", 0.8911, 0.25, 0.4318], ["C", "4f", 0.0913, 0.606, 0.7637], ["O", "2e", 0.1357, 0.25, 0.9191], ["O", "2e", 0.3279, 0.25, 0.7292], ["O", "2e", 0.3826, 0.25, 0.0827], ["O", "2e", 0.5799, 0.25, 0.8899], ["O", "4f", 0.1795, 0.5346, 0.0983], ["O", "4f", 0.3918, 0.0213, 0.2719], ["O", "4f", 0.3922, 0.0125, 0.9166], ["N", "2e", 0.8278, 0.25, 0.6138], ["N", "2e", 0.8934, 0.25, 0.3071], ["N", "2e", 0.9829, 0.25, 0.6164], ["N", "4f", 0.0701, 0.6595, 0.8721], ["H", "2e", 0.261, 0.25, 0.5415], ["H", "2e", 0.5357, 0.25, 0.5633], ["H", "2e", 0.77, 0.25, 0.6901], ["H", "4f", 0.0905, 0.0301, 0.7323], ["H", "4f", 0.2097, 0.1335, 0.4112], ["H", "4f", 0.4354, 0.6333, 0.5704]], "relaxed_in": "r²SCAN+rVV10", "starting_structure": "a measured one from the Crystallography Open Database"}, "ground_state": {"method": "r²SCAN+rVV10", "program": "dft", "energy_above_hull_meV_per_atom": 190, "magnetic_order": "antiferromagnetic"}, "notes_on_the_results": {"notes": ["Every transition is moved up by 1.43 eV, which makes the least direct gap 2.93 eV, as in HSE06. The band gap in HSE06 is 2.72 eV, and without phonons nothing is absorbed between the two.", "The transition across r²SCAN+rVV10's least direct gap, at the zone-boundary point k = (0.5, 0, 0), is forbidden or nearly so: its Kane energy 2|p|²/m is under 0.01 eV. The first transition at that point whose mean Kane energy is 1 eV or more lies 2.50 eV higher.", "Some polarisation reaches 1 per μm at 2.99 eV, and at 3.74 eV all of them do, a spread of 0.75 eV. The first polarisation lies at 15° from c and the last along b, 90° apart. In between, the strongest absorption falls back to 0.84 per μm, at 3.65 eV.", "Up to 10 eV, the mean ε₂, smoothed by 0.1 eV, has peaks of 0.27 at 3.2 eV and 5.7 at 7.2 eV.", "Sunlight (AM1.5G) offers 3.8 mA/cm² above the band gap of 2.72 eV, of which a film 500 nm thick on a mirror, with no reflection at its front, absorbs 1.5 by direct transitions. With only the radiative loss of a perfect absorber with that gap, a film's efficiency would be 3.4%."]}, "run_times": {"this_property": ["HSE06 single point with band energies (70 atoms, 12 k-points, bands at 6 k-points, spin-polarised): 1.7 min on 32 vCPUs (AMD EPYC).", "r²SCAN+rVV10 single point with independent-particle optics (70 atoms, 60 k-points, 30-point k-mesh for the optics, 389 bands, k·p interpolation between the k-points, spin-polarised): 4.9 min on 16 vCPUs (AMD EPYC).", "r²SCAN+rVV10 single point with independent-particle optics (70 atoms, 60 k-points, 1 k-point for the optics, 115 empty bands, spin-polarised): 5.2 min on 16 vCPUs (AMD EPYC).", "Together these used 3.6 vCPU-hours."]}}